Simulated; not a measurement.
{"formula": "LaH2", "space_group": "Fm-3m", "property": "relaxed structure and ground state", "method": {"name": "r²SCAN+D3", "program": "dft", "in_general": "The crystal is relaxed with density functional theory in a plane-wave PAW code, using r²SCAN+D3, with spin. That is r²SCAN, a meta-GGA functional, with the D3(BJ) correction for dispersion forces. DFT starts from a learned potential's guess (PET-MAD or PET-OMat) where that lies near the starting structure, and from the starting structure too where the guess goes far. A few collinear magnetic orders are tried wherever a moment survives, and the relaxation keeps the starting symmetry unless such an order lowers it. All this is at 0 K, for perfectly ordered crystals, without zero-point energy, spin–orbit coupling or a Hubbard U. D3 adds an attraction between pairs of atoms, whose strength goes by their elements and their numbers of neighbours. It is used with Becke–Johnson damping and without its three-body term. D4 has one, but its pair terms differ too, since they depend on charges and have other fitted numbers. In the binding between layers, chains or molecules, that difference outweighed the triples in about half of 38 crystals that we compared. For some elements the pairs' strength can change abruptly with the number of neighbours, which put steps of up to 75 meV per atom in the energies of their measured crystals as we scaled the cells. Such steps turned up with Cr, Mn, Fe, Co, Ni, Ge, Mo, Tc, Ru, Pd, In, Sn, W, Re, Tl and Pb, though seldom with some of them."}, "structure": {"cell": {"a": 5.638}, "sites": [["La", "4a", 0, 0, 0], ["H", "8c", 0.25, 0.25, 0.25]], "relaxed_in": "r²SCAN+D3", "starting_structure": "a measured one from the Crystallography Open Database", "before_relaxation": {"space_group": "Fm-3m", "cell": {"a": 5.658}, "sites": [["La", "4a", 0, 0, 0], ["H", "8c", 0.25, 0.25, 0.25]]}}, "values": {"volume_Å3_per_atom": 14.94, "density_g_per_cm3": 5.22, "formation_energy_eV_per_atom": -0.758, "band_gap_eV": 0.0, "magnetic_order": "none"}, "measured": ["Measured at an unlisted temperature: a = 5.658 Å (Zeitschrift für Physikalische Chemie (Frankfurt Am Main) 114, 45, 1979; COD 1538926). The relaxed volume is 1.1% smaller."], "notes_on_the_results": {"notes": ["Relaxed LaH₂: space group Fm-3m, 3 atoms in the primitive cell, 14.94 Å³ per atom, 5.22 g/cm³", "Neighbours: La has 8 H at 2.44 Å and 12 La at 3.99 Å [LaH₈ cube]. H has 4 La at 2.44 Å.", "Formation energy: −0.758 eV per atom, from double hcp La (space group P6_3/mmc) and H₂ molecules.", "Magnetism: no moments. No lower state came from starting with parallel spins.", "Band gap (r²SCAN+D3): none, so it is a metal. The density of states at the Fermi level, averaged over about 0.1 eV, is 0.30 per eV per atom."]}, "run_times": {"this_calculation": ["r²SCAN+D3 single point, 4 runs (3 atoms): from 4 s (9×9×9 k-mesh, light settings) to 5 s (9×9×9 k-mesh, spin-polarised, light settings) on 4 vCPUs (Intel Xeon), summing to 18 s.", "r²SCAN+D3 relaxation, 2 runs (3 atoms, 5 steps): 4 s (9×9×9 k-mesh) and 9 s (17×17×17 k-mesh) on 4 vCPUs (Intel Xeon).", "r²SCAN+D3 single point with band energies (3 atoms, 1,024 k-points, bands at 177 k-points): 5 s on 4 vCPUs (Intel Xeon).", "s-dftd3, D3 dispersion energies at several volumes (3 atoms): 1 s on 4 vCPUs (AMD EPYC).", "Together these used 2.5 vCPU-minutes."]}}